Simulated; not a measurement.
{"film": "amorphous InGaZnO₄ of low density (4.75 g/cm³)", "defect": "one added H", "method": "Plane-wave PAW DFT in VASP 6.6.1, with the potentials In_d, Ga_d_GW, Zn, O and H, at 450 eV, in a periodic amorphous cell of about 72 metal atoms, made self-consistent at the one k-point (¼, ¼, ¼). Each run begins with a rough one in PBEsol, which in a charged cell gives a BRMIX warning, as it starts from neutral atoms. Every run is a single point at a structure that r²SCAN relaxed in our DFT code, in a cell that a learned potential had quenched. A defect's structure is a minimum from a search about one site. It needn't be the lowest there, nor its charge the stable one. The cell has one defect for about 100 O, and a uniform background cancels any charge. Its O are matched to the perfect film's by the least movement, which also names any vacant site, and a distance from the defect is from the nearest of that site and its H. r²SCAN and LAK are meta-GGAs, and HSE06 is a screened hybrid. A shift is a core electron's binding energy, as XPS sees it, less its element's mean in the perfect cell. An initial-state shift has no hole, and is that of the depth of r²SCAN's 1s level, for the metals too. A shift with the hole comes from the cost in total energy of taking an electron from one atom's O 1s, In 3d, Ga 2p or Zn 2p shell and out of the cell, while the valence electrons relax, without spin, and the atoms and the other core electrons are held. That cost less the 1s level's depth is set against its mean over eight O, or two atoms of that metal, drawn at random from the perfect cell, and the difference is added to the initial-state shift. A defect's cell is aligned with the perfect one on the levels of the half of the atoms that lie furthest from the defect. The atoms described are any hydroxyl's O, the nearest metal to any H on metal and, where electrons are trapped, the nearby metal or pair of metals whose spheres gain most s electrons in r²SCAN. Beside an H, those must also match the metals that hold the electrons in our DFT code. If that leaves no O or no metal, the most changed one is added, which is that within 4 Å whose 1s level the defect moves most, up or down. In, Ga and Zn count as bonded to O within 2.65, 2.35 and 2.5 Å, and to H within 2.45, 2.2 and 2.25, and H to O within 1.3.", "film's_making": "The film is modelled by 8 cubic, periodic and stoichiometric cells of 168 atoms, with no surface and no hydrogen of their own. A learned potential cooled each from a melt, at 10 K/ps from 1,900 to 700 K, in a swollen box that it then released, which left it less dense, with wider voids. r²SCAN relaxed the cells to zero pressure, though a cube keeps a shear stress of about 1 GPa, and aged them: it put a vacancy (neutral, and +2) or a proton at each O, or a hydride beside each metal atom, relaxed, undid that and relaxed again, and kept any form that was over 0.04 eV lower with no O–O or metal–metal bond. A wider search can still find lower ones. A sputtered or ALD film isn't made so, and its structure may differ.", "known_errors": "An initial-state shift can have the wrong sign beside a defect: in our first 450 or so defects, r²SCAN's hole added 0.4 to 1.0 eV at a hydroxyl, and took 0.3 to 1.0 eV from a metal with trapped electrons, 0.2 ± 0.1 from a hydride's metal and 0.1 ± 0.2 from an O beside a vacancy. Beside a charged defect that was alone, with no free carriers, the shifts would be roughly 0.2 eV higher for each positive charge and lower for each negative one, which can be 100% of them, and that isn't added. The few drawn atoms leave the zero of the shifts with a hole unsure by about 0.04 eV, or 8% of a shift of 0.5 eV. In five defects' cells, a cutoff of 600 eV or four k-points moved r²SCAN's shifts by at most 0.01 eV, or 2% of their mean size. Between gases, such shifts were within about 5% of those of PySCF with all electrons, though each metal had only two or three gases. No larger cell was tried, and no second code has repeated a film.", "lab_check": "Against hydroxyls' measured O 1s shifts in eight crystalline hydroxides and oxyhydroxides, r²SCAN's were 14% (0.16 eV) off on average, mostly too small, which passes our bar of 25%. LAK's and HSE06's were 12% off. In amorphous InGaZnO₄, ZnGa₂O₄ and ZnAl₂O₄, seven separations of O 1s from a metal's line, less the same in that metal's own oxide, were 92% (0.23 eV) off in r²SCAN, which misses that bar, though the sources themselves scatter by 0.1 to 0.3 eV. The shifts of metal–metal bonds in GaSe and InSe had the right sign and were 33% too small, but are too few for a test. No shift at a vacancy or a hydride was checked.", "series": "XPS shifts: added H atoms in amorphous InGaZnO₄ of low density (4.75 g/cm³)", "cell": {"name": "cell 6, site 102", "atoms_with_no_defect": "In24 Ga24 Zn24 O96", "side_Å": 13.84, "film's_density_g/cm³": 4.75}, "charge": "−1", "hydrogen_is": "a hydroxyl", "atoms_within_4_Å_of_the_defect_or_described_below,_by_their_numbers_in_this_cell,_xyz_in_Å": "H 168: 0.00 0.00 0.00; O 78: -0.88 -0.28 0.30; Zn 51: -1.35 0.71 1.90; O 155: -0.13 0.78 -2.32; In 17: -1.92 -0.38 -1.61; Zn 48: -0.59 -2.31 0.87; O 142: 1.24 -2.22 0.58; O 102: 2.71 0.59 0.20; O 75: 0.87 2.77 -0.08; Zn 54: 1.84 1.75 1.47; O 108: 0.36 1.20 2.68; O 114: -0.77 -2.13 -2.06; Ga 40: 0.73 2.39 -1.83; In 1: 2.65 -1.05 1.72; In 15: 1.18 -3.00 -1.43; O 77: 2.20 -1.43 -2.47; O 125: -3.44 1.08 -0.95; O 165: -1.64 -0.59 3.40; O 163: -2.29 -2.89 1.12; In 7: 1.34 0.01 -3.73", "about_this_form": ["A wider search in r²SCAN has since found a lower form at this site and charge.", "Its H is bonded as at charge +1, and metals nearby trap the two further electrons. Except in Ga-rich films with no In, such forms nearly always lie over their site's form at +1 in HSE06, even with the Fermi level at the conduction edge."], "atoms": [{"line": "O 1s of atom 78", "is": "a hydroxyl's O", "neighbours_(and_how_many_O_each_metal_has)": "Zn at 1.94 Å (4 O), Zn at 2.13 Å (3 O), In at 2.17 Å (6 O); H at 0.972 Å", "from_the_defect_Å": 0.97, "in_the_perfect_film": "Zn at 1.88 Å (4 O), Zn at 2.06 Å (3 O), In at 2.08 Å (6 O), In at 2.28 Å (6 O)", "moved_from_there_Å": 0.12, "initial-state_shift_in_r²SCAN_eV": 1.33, "of_which_the_change_from_the_perfect_film_eV": 1.53, "shift_with_the_hole_eV": {"r²SCAN": 2.08, "LAK": 2.19, "HSE06": 2.1}}, {"line": "In 3d of atom 15", "is": "a metal with a share of the trapped electrons", "neighbours": "O at 2.15, 2.15 and 2.22 Å; nearest metal Zn at 2.67 Å", "from_the_defect_Å": 3.53, "in_the_perfect_film": "O at 2.10, 2.11, 2.13, 2.26, 2.28 and 2.31 Å; nearest metal Zn at 2.86 Å", "moved_from_there_Å": 2.24, "s_electrons_gained_in_r²SCAN": 0.23, "initial-state_shift_in_r²SCAN_eV": 0.24, "of_which_the_change_from_the_perfect_film_eV": 0.45, "shift_with_the_hole_eV": {"r²SCAN": -0.27, "LAK": -0.25, "HSE06": -0.31}}], "other_atoms_within_4_Å": {"columns": "the atom (and its neighbours), its distance from the defect in Å, its initial-state shift in r²SCAN, and the change in that from the perfect film, in eV", "rows": ["Zn 51 (4 O) 2.44 -0.01 0.34", "O 155 (In3Ga) 2.45 -0.28 -0.03", "In 17 (6 O) 2.53 -0.40 0.19", "Zn 48 (3 O) 2.54 1.08 0.50", "O 142 (In2Zn) 2.61 0.09 0.12", "O 102 (InGaZn, was In2GaZn) 2.78 -0.38 -0.57", "O 75 (InGaZn) 2.91 -0.52 0.06", "Zn 54 (5 O) 2.93 -0.36 -0.08", "O 108 (InZn3) 2.96 -0.14 0.09", "O 114 (In2Ga) 3.06 -0.24 0.31", "Ga 40 (4 O) 3.10 -0.22 0.02", "In 1 (5 O) 3.33 -0.04 -0.02", "O 77 (In3) 3.60 -0.02 0.05", "O 125 (In2Zn) 3.73 -0.31 0.02", "O 165 (Zn4) 3.82 -0.23 0.16", "O 163 (InZn3) 3.86 -0.34 0.21", "In 7 (6 O) 3.96 -0.19 0.09"]}, "initial-state_shifts_in_r²SCAN_of_the_cell's_95_O_other_than_a_hydroxyl's": {"mean_change_from_the_perfect_film_of_the_10_within_4_Å_eV": 0.04, "greatest_eV": {"here": 1.13, "at_the_same_sites_in_the_perfect_film": 1.05}, "number_over_+0.8_eV": {"here": 1, "at_the_same_sites_in_the_perfect_film": 2}}, "rough_addition_to_the_shifts_beside_the_defect_if_it_were_alone,_with_no_background_or_free_carriers,_as_a_point_charge_in_the_film's_calculated_static_permittivity_eV": -0.31, "mean_seconds_for_one_hole_on_16_vCPUs,_with_the_last_two_starting_from_r²SCAN's_orbitals": {"the start in PBEsol": 288, "r²SCAN": 520, "LAK": 574, "HSE06": 2490}, "run_times": ["r²SCAN ground state, with core levels and field gradients, in VASP, 2 runs (168 to 169 atoms): 889 to 1,453 s each on 16 vCPUs (AMD EPYC, Intel Xeon).", "single points with a core hole in r²SCAN, then LAK, then HSE06, in VASP, 2 runs (169 atoms): 2,462 to 5,287 s each on 16 vCPUs (AMD EPYC, Intel Xeon).", "LAK ground state, with core levels and field gradients, in VASP (169 atoms): 937 s on 16 vCPUs (AMD EPYC).", "HSE06 ground state, with core levels and field gradients, in VASP (169 atoms): 2,161 s on 16 vCPUs (AMD EPYC)."]}